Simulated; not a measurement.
{"formula": "C15H18N2O", "space_group": "P-1", "property": "Bader charges", "method": {"name": "r²SCAN+rVV10, with Bader's analysis of the density", "program": "our DFT code", "known_error": "In our tests on over 100 crystals, our DFT code's and VASP's mean charges of an element differed by 0.01 e in the median, and by about 0.3 e at most, in perchlorates, where our DFT code's match a calculation with all the electrons."}, "notes": ["Sites are numbered by element in the order of the structure's list, and are given only where an element's atoms differ by 0.05 e or more.", "A Bader charge is not an oxidation state: in a salt it's usually smaller, and in an alloy it also counts how the atoms share the space.", "Our own script averages the atoms' charges, and gives any maximum of the density on a bond between two like atoms of a non-metal or metalloid to those atoms.", "The remaining notes are on the crystal's structure and ground state.", "In a crystal of molecules, the gap in r²SCAN+rVV10 was typically 35 to 45% narrower than by G₀W₀ in our tests."], "values": {"mean_charges_e": {"C": 0.19, "H": 0.06, "O": -1.17, "N": -1.33}, "charges_of_unlike_sites_e": {"C1": 0.49, "C2": -0.02, "C3": 0.42, "C4": -0.02, "C5": 0.08, "C6": -0.02, "C7": 0.47, "C8": -0.04, "C9": -0.03, "C10": -0.02, "C11": -0.03, "C12": 0.54, "C13": 1.03, "C14": -0.04, "C15": -0.03, "H1": 0.0, "H2": 0.01, "H3": 0.06, "H4": 0.0, "H5": 0.06, "H6": 0.05, "H7": 0.02, "H8": 0.06, "H9": 0.01, "H10": 0.02, "H11": 0.07, "H12": 0.5, "H13": 0.01, "H14": 0.04, "H15": 0.07, "H16": 0.02, "H17": 0.06, "H18": -0.01}, "mean_basin_volumes_Å3": {"C": 9.7, "H": 6.5, "O": 14.3, "N": 14.2}}, "structure": {"cell": {"a": 5.282, "b": 9.927, "c": 12.208, "alpha": 75.98, "beta": 85.28, "gamma": 83.85}, "sites": [["C", "2i", 0.0582, 0.0809, 0.2831], ["C", "2i", 0.0914, 0.3564, 0.1647], ["C", "2i", 0.0906, 0.721, 0.8629], ["C", "2i", 0.1078, 0.8585, 0.8024], ["C", "2i", 0.1355, 0.7257, 0.4629], ["C", "2i", 0.1757, 0.6444, 0.3709], ["C", "2i", 0.1992, 0.8755, 0.4192], ["C", "2i", 0.242, 0.1572, 0.3096], ["C", "2i", 0.2533, 0.2954, 0.2497], ["C", "2i", 0.2861, 0.8407, 0.0422], ["C", "2i", 0.2995, 0.6579, 0.562], ["C", "2i", 0.3088, 0.3202, 0.8578], ["C", "2i", 0.3708, 0.7108, 0.019], ["C", "2i", 0.3703, 0.1904, 0.8346], ["C", "2i", 0.4183, 0.8897, 0.1152], ["H", "2i", 0.0656, 0.2712, 0.5063], ["H", "2i", 0.072, 0.6968, 0.2964], ["H", "2i", 0.1086, 0.4622, 0.1164], ["H", "2i", 0.1137, 0.5396, 0.4021], ["H", "2i", 0.1192, 0.8999, 0.0036], ["H", "2i", 0.1523, 0.3892, 0.8173], ["H", "2i", 0.1852, 0.9285, 0.4891], ["H", "2i", 0.253, 0.919, 0.8186], ["H", "2i", 0.2634, 0.5489, 0.5956], ["H", "2i", 0.2613, 0.7115, 0.6307], ["H", "2i", 0.2597, 0.1554, 0.7776], ["H", "2i", 0.318, 0.5512, 0.9472], ["H", "2i", 0.3776, 0.6336, 0.3438], ["H", "2i", 0.374, 0.1116, 0.3746], ["H", "2i", 0.3556, 0.9904, 0.1327], ["H", "2i", 0.395, 0.8786, 0.3809], ["H", "2i", 0.3954, 0.3561, 0.2687], ["H", "2i", 0.5022, 0.6598, 0.5348], ["O", "2i", 0.024, 0.9461, 0.3364], ["N", "2i", 0.2552, 0.6535, 0.9471], ["N", "2i", 0.4324, 0.3699, 0.9284]], "relaxed_in": "r²SCAN+rVV10", "starting_structure": "a measured one from the Crystallography Open Database"}, "ground_state": {"method": "r²SCAN+rVV10", "program": "our DFT code", "energy_above_hull_meV_per_atom": 150, "magnetic_order": "none"}, "run_times": {"this_property": ["Our DFT code, r²SCAN+rVV10 single point with Bader charges (72 atoms, 80 k-points): 32 s on 16 vCPUs (AMD EPYC)."]}}